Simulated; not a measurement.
{"material": "amorphous Hf₀.₆Ga₀.₄O₁.₅₄N₀.₁₇ on GaN", "family": "amorphous insulators on GaN and silicon carbide", "design": {"channel": "GaN", "host": "Hf", "guest": "Ga", "share": 0.4, "nitrogen": 0.1}, "what": "one periodic stack of amorphous Hf₀.₆Ga₀.₄O₁.₅₄N₀.₁₇ and GaN(0001), with two interfaces", "formula": "Ga136Hf24H18N128O69", "method": "Quenched from the melt with the learned potential PET-MAD, and partly relaxed in r²SCAN with the channel's inner planes held. The barriers use this stack's line-up, HSE06 edges for the channel, and dielectric-dependent PBE0 edges for the vibrating glass. The channel is two mirrored halves, whose backs are capped with hydrogen and face each other across a gap.", "check_against_measurements": {"summary": "Barriers for holes were compared with 18 photoemission values from three groups, mostly of simple oxides on GaN. A change of insulator within one group's values was 0.63 eV off, against 1.03 eV for predicting no change, but among the metal oxides alone it was hardly better than predicting no change. Barriers for electrons failed the same check (1.6 eV off, no better than no change), and oxynitrides, the interface's own dipole and the other properties are unchecked.", "properties": {"barrier for holes": {"bar": "missed, with an error in a change of 0.63 eV, where 0.5 was allowed and predicting no change gives 1.03", "least_change_taken_as_resolved": "0.65 eV"}}, "failed": {"barrier for electrons": "an error in a change of 1.63 eV, against a bar of 0.50 and 1.60 for predicting no change"}}, "known_limit": "Against 12 measured cases on GaN and SiC, ten of this method's conduction edges were within about 0.8 eV, as often high as low. MgO's was about 3 eV too low, and that of an oxide of Al and Ti 1.5 eV too high. So a change in the barrier for electrons between insulators was no better than predicting none.", "caveats": ["By our own rule, a cell is partly crystallised if its cations' strongest Bragg peak is over half a perfect crystal's. Glassy ones have 0.15 to 0.4 of it, and some lie between.", "The hybrid's gaps of these glasses can miss those of real films by about 2 eV either way. Silica's is 9.9 eV against a measured 8.9 (Afanas'ev and Stesmans, 2000), and MgO's barriers on GaN are 2.3 eV for holes and 0.1 for electrons, against a measured 1.2 and 2.8 (Supardan and colleagues, 2019)."], "against_photoemission": "This very pair wasn't compared. In the check's HfO₂ on GaN, the barrier for holes is 0.31 eV above the median of 2 series of measurements (whose values span 1.3 eV). Nitrogen moves the valence edge, and this design may miss by another amount.", "quench_ps": 13.8, "partly_crystallised": false, "strongest_bragg_peak_of_the_cations": 0.256, "barriers_ev": {"electrons": 1.874, "holes": 0.011}, "r2scan_gap_at_one_k_point_ev": 1.24, "largest_force_left_ev_angstrom": 0.13, "structure_from_learned_potential": {"lattice_angstrom": [[9.567, 5.524, 0.0], [-9.567, 5.524, 0.0], [0.0, 0.0, 46.115]], "sites_fractional": [["Ga", 0.997, 0.4988, 0.6021], ["Ga", 0.1638, 0.8357, 0.6102], ["Ga", 0.9976, 0.9989, 0.6077], ["Ga", 0.1686, 0.3316, 0.6092], ["Ga", 0.3345, 0.6681, 0.6098], ["Ga", 0.3281, 0.1673, 0.6079], ["Ga", 0.5047, 0.5046, 0.6076], ["Ga", 0.6647, 0.8353, 0.6074], ["Ga", 0.4968, 0.9999, 0.6081], ["Ga", 0.6582, 0.3282, 0.6092], ["Ga", 0.8317, 0.6692, 0.609], ["Ga", 0.8278, 0.1647, 0.6071], ["N", 0.1663, 0.6678, 0.5963], ["N", 0.3298, 0.9995, 0.5946], ["N", 0.1618, 0.1661, 0.5937], ["N", 0.3332, 0.502, 0.5952], ["N", 0.4963, 0.8327, 0.5944], ["N", 0.4955, 0.3343, 0.5943], ["N", 0.6685, 0.6702, 0.5938], ["N", 0.8314, 0.9993, 0.5933], ["N", 0.6617, 0.1658, 0.594], ["N", 0.8288, 0.4981, 0.5956], ["N", 0.999, 0.8317, 0.5944], ["N", 0.0012, 0.3337, 0.5952], ["Ga", 0.1686, 0.6689, 0.552], ["Ga", 0.3329, 0.0, 0.5523], ["Ga", 0.1661, 0.1664, 0.5518], ["Ga", 0.3333, 0.5003, 0.5526], ["Ga", 0.4997, 0.8335, 0.5521], ["Ga", 0.499, 0.3333, 0.5521], ["Ga", 0.6667, 0.6673, 0.5518], ["Ga", 0.8331, 0.9993, 0.5517], ["Ga", 0.6657, 0.1665, 0.552], ["Ga", 0.8309, 0.4999, 0.5518], ["Ga", 0.0001, 0.8334, 0.5523], ["Ga", 0.0006, 0.3316, 0.5516], ["N", 0.0, 0.5, 0.5382], ["N", 0.1667, 0.8333, 0.5382], ["N", 0.0, 0.0, 0.5382], ["N", 0.1667, 0.3333, 0.5382], ["N", 0.3333, 0.6667, 0.5382], ["N", 0.3333, 0.1667, 0.5382], ["N", 0.5, 0.5, 0.5382], ["N", 0.6667, 0.8333, 0.5382], ["N", 0.5, 0.0, 0.5382], ["N", 0.6667, 0.3333, 0.5382], ["N", 0.8333, 0.6667, 0.5382], ["N", 0.8333, 0.1667, 0.5382], ["Ga", 0.0, 0.5, 0.4958], ["Ga", 0.1667, 0.8333, 0.4958], ["Ga", 0.0, 0.0, 0.4958], ["Ga", 0.1667, 0.3333, 0.4958], ["Ga", 0.3333, 0.6667, 0.4958], ["Ga", 0.3333, 0.1667, 0.4958], ["Ga", 0.5, 0.5, 0.4958], ["Ga", 0.6667, 0.8333, 0.4958], ["Ga", 0.5, 0.0, 0.4958], ["Ga", 0.6667, 0.3333, 0.4958], ["Ga", 0.8333, 0.6667, 0.4958], ["Ga", 0.8333, 0.1667, 0.4958], ["N", 0.1667, 0.6667, 0.4819], ["N", 0.3333, 1.0, 0.4819], ["N", 0.1667, 0.1667, 0.4819], ["N", 0.3333, 0.5, 0.4819], ["N", 0.5, 0.8333, 0.4819], ["N", 0.5, 0.3333, 0.4819], ["N", 0.6667, 0.6667, 0.4819], ["N", 0.8333, 1.0, 0.4819], ["N", 0.6667, 0.1667, 0.4819], ["N", 0.8333, 0.5, 0.4819], ["N", 0.0, 0.8333, 0.4819], ["N", 1.0, 0.3333, 0.4819], ["Ga", 0.1667, 0.6667, 0.4395], ["Ga", 0.3333, 1.0, 0.4395], ["Ga", 0.1667, 0.1667, 0.4395], ["Ga", 0.3333, 0.5, 0.4395], ["Ga", 0.5, 0.8333, 0.4395], ["Ga", 0.5, 0.3333, 0.4395], ["Ga", 0.6667, 0.6667, 0.4395], ["Ga", 0.8333, 1.0, 0.4395], ["Ga", 0.6667, 0.1667, 0.4395], ["Ga", 0.8333, 0.5, 0.4395], ["Ga", 0.0, 0.8333, 0.4395], ["Ga", 1.0, 0.3333, 0.4395], ["N", 0.0, 0.5, 0.4256], ["N", 0.1667, 0.8333, 0.4256], ["N", 0.0, 0.0, 0.4256], ["N", 0.1667, 0.3333, 0.4256], ["N", 0.3333, 0.6667, 0.4256], ["N", 0.3333, 0.1667, 0.4256], ["N", 0.5, 0.5, 0.4256], ["N", 0.6667, 0.8333, 0.4256], ["N", 0.5, 0.0, 0.4256], ["N", 0.6667, 0.3333, 0.4256], ["N", 0.8333, 0.6667, 0.4256], ["N", 0.8333, 0.1667, 0.4256], ["Ga", 0.0, 0.5, 0.3832], ["Ga", 0.1667, 0.8333, 0.3832], ["Ga", 0.0, 0.0, 0.3832], ["Ga", 0.1667, 0.3333, 0.3832], ["Ga", 0.3333, 0.6667, 0.3832], ["Ga", 0.3333, 0.1667, 0.3832], ["Ga", 0.5, 0.5, 0.3832], ["Ga", 0.6667, 0.8333, 0.3832], ["Ga", 0.5, 0.0, 0.3832], ["Ga", 0.6667, 0.3333, 0.3832], ["Ga", 0.8333, 0.6667, 0.3832], ["Ga", 0.8333, 0.1667, 0.3832], ["N", 0.1667, 0.6667, 0.3693], ["N", 0.3333, 1.0, 0.3693], ["N", 0.1667, 0.1667, 0.3693], ["N", 0.3333, 0.5, 0.3693], ["N", 0.5, 0.8333, 0.3693], ["N", 0.5, 0.3333, 0.3693], ["N", 0.6667, 0.6667, 0.3693], ["N", 0.8333, 1.0, 0.3693], ["N", 0.6667, 0.1667, 0.3693], ["N", 0.8333, 0.5, 0.3693], ["N", 0.0, 0.8333, 0.3693], ["N", 1.0, 0.3333, 0.3693], ["H", 0.3333, 1.0, 0.3472], ["H", 0.1667, 0.1667, 0.3472], ["H", 0.3333, 0.5, 0.3472], ["H", 0.5, 0.8333, 0.3472], ["H", 0.6667, 0.6667, 0.3472], ["H", 0.6667, 0.1667, 0.3472], ["H", 0.8333, 0.5, 0.3472], ["H", 0.0, 0.8333, 0.3472], ["H", 1.0, 0.3333, 0.3472], ["Ga", 0.002, 0.5006, 0.0064], ["Ga", 0.1682, 0.8405, 0.9978], ["Ga", 0.002, 0.9992, 0.9994], ["Ga", 0.1699, 0.3312, 0.004], ["Ga", 0.3314, 0.6564, 0.9935], ["Ga", 0.3365, 0.1619, 0.0063], ["Ga", 0.5024, 0.496, 0.9999], ["Ga", 0.6664, 0.8314, 0.0066], ["Ga", 0.4984, 0.0021, 0.9987], ["Ga", 0.6704, 0.3267, 0.9973], ["Ga", 0.8418, 0.6683, 0.0006], ["Ga", 0.8337, 0.1635, 0.9998], ["N", 0.1709, 0.6706, 0.0112], ["N", 0.3323, 0.9949, 0.016], ["N", 0.1679, 0.161, 0.0155], ["N", 0.3381, 0.5005, 0.0143], ["N", 0.496, 0.8296, 0.0111], ["N", 0.506, 0.3299, 0.0135], ["N", 0.6701, 0.6647, 0.0135], ["N", 0.8349, 0.9984, 0.0144], ["N", 0.6688, 0.1636, 0.0138], ["N", 0.8325, 0.4967, 0.0144], ["N", 0.0026, 0.8354, 0.0145], ["N", 0.0006, 0.3321, 0.0147], ["Ga", 0.1698, 0.6697, 0.0556], ["Ga", 0.3327, 0.9982, 0.0575], ["Ga", 0.1659, 0.1652, 0.0576], ["Ga", 0.335, 0.5018, 0.0562], ["Ga", 0.4972, 0.8328, 0.0557], ["Ga", 0.5021, 0.3337, 0.0566], ["Ga", 0.6672, 0.6651, 0.0569], ["Ga", 0.8351, 0.0012, 0.0571], ["Ga", 0.6666, 0.1662, 0.0558], ["Ga", 0.8316, 0.499, 0.0569], ["Ga", 0.0011, 0.834, 0.0562], ["Ga", 0.9995, 0.3323, 0.0575], ["N", 0.0, 0.5, 0.0702], ["N", 0.1667, 0.8333, 0.0702], ["N", 0.0, 0.0, 0.0702], ["N", 0.1667, 0.3333, 0.0702], ["N", 0.3333, 0.6667, 0.0702], ["N", 0.3333, 0.1667, 0.0702], ["N", 0.5, 0.5, 0.0702], ["N", 0.6667, 0.8333, 0.0702], ["N", 0.5, 0.0, 0.0702], ["N", 0.6667, 0.3333, 0.0702], ["N", 0.8333, 0.6667, 0.0702], ["N", 0.8333, 0.1667, 0.0702], ["Ga", 0.0, 0.5, 0.1126], ["Ga", 0.1667, 0.8333, 0.1126], ["Ga", 0.0, 0.0, 0.1126], ["Ga", 0.1667, 0.3333, 0.1126], ["Ga", 0.3333, 0.6667, 0.1126], ["Ga", 0.3333, 0.1667, 0.1126], ["Ga", 0.5, 0.5, 0.1126], ["Ga", 0.6667, 0.8333, 0.1126], ["Ga", 0.5, 0.0, 0.1126], ["Ga", 0.6667, 0.3333, 0.1126], ["Ga", 0.8333, 0.6667, 0.1126], ["Ga", 0.8333, 0.1667, 0.1126], ["N", 0.1667, 0.6667, 0.1265], ["N", 0.3333, 1.0, 0.1265], ["N", 0.1667, 0.1667, 0.1265], ["N", 0.3333, 0.5, 0.1265], ["N", 0.5, 0.8333, 0.1265], ["N", 0.5, 0.3333, 0.1265], ["N", 0.6667, 0.6667, 0.1265], ["N", 0.8333, 1.0, 0.1265], ["N", 0.6667, 0.1667, 0.1265], ["N", 0.8333, 0.5, 0.1265], ["N", 0.0, 0.8333, 0.1265], ["N", 1.0, 0.3333, 0.1265], ["Ga", 0.1667, 0.6667, 0.169], ["Ga", 0.3333, 1.0, 0.169], ["Ga", 0.1667, 0.1667, 0.169], ["Ga", 0.3333, 0.5, 0.169], ["Ga", 0.5, 0.8333, 0.169], ["Ga", 0.5, 0.3333, 0.169], ["Ga", 0.6667, 0.6667, 0.169], ["Ga", 0.8333, 1.0, 0.169], ["Ga", 0.6667, 0.1667, 0.169], ["Ga", 0.8333, 0.5, 0.169], ["Ga", 0.0, 0.8333, 0.169], ["Ga", 1.0, 0.3333, 0.169], ["N", 0.0, 0.5, 0.1828], ["N", 0.1667, 0.8333, 0.1828], ["N", 0.0, 0.0, 0.1828], ["N", 0.1667, 0.3333, 0.1828], ["N", 0.3333, 0.6667, 0.1828], ["N", 0.3333, 0.1667, 0.1828], ["N", 0.5, 0.5, 0.1828], ["N", 0.6667, 0.8333, 0.1828], ["N", 0.5, 0.0, 0.1828], ["N", 0.6667, 0.3333, 0.1828], ["N", 0.8333, 0.6667, 0.1828], ["N", 0.8333, 0.1667, 0.1828], ["Ga", 0.0, 0.5, 0.2253], ["Ga", 0.1667, 0.8333, 0.2253], ["Ga", 0.0, 0.0, 0.2253], ["Ga", 0.1667, 0.3333, 0.2253], ["Ga", 0.3333, 0.6667, 0.2253], ["Ga", 0.3333, 0.1667, 0.2253], ["Ga", 0.5, 0.5, 0.2253], ["Ga", 0.6667, 0.8333, 0.2253], ["Ga", 0.5, 0.0, 0.2253], ["Ga", 0.6667, 0.3333, 0.2253], ["Ga", 0.8333, 0.6667, 0.2253], ["Ga", 0.8333, 0.1667, 0.2253], ["N", 0.1667, 0.6667, 0.2392], ["N", 0.3333, 1.0, 0.2392], ["N", 0.1667, 0.1667, 0.2392], ["N", 0.3333, 0.5, 0.2392], ["N", 0.5, 0.8333, 0.2392], ["N", 0.5, 0.3333, 0.2392], ["N", 0.6667, 0.6667, 0.2392], ["N", 0.8333, 1.0, 0.2392], ["N", 0.6667, 0.1667, 0.2392], ["N", 0.8333, 0.5, 0.2392], ["N", 0.0, 0.8333, 0.2392], ["N", 1.0, 0.3333, 0.2392], ["H", 0.3333, 1.0, 0.2613], ["H", 0.1667, 0.1667, 0.2613], ["H", 0.3333, 0.5, 0.2613], ["H", 0.5, 0.8333, 0.2613], ["H", 0.6667, 0.6667, 0.2613], ["H", 0.6667, 0.1667, 0.2613], ["H", 0.8333, 0.5, 0.2613], ["H", 0.0, 0.8333, 0.2613], ["H", 1.0, 0.3333, 0.2613], ["O", 0.8136, 0.127, 0.7991], ["O", 0.1402, 0.8647, 0.9061], ["O", 0.3959, 0.9116, 0.7028], ["Hf", 0.6966, 0.8524, 0.7304], ["Ga", 0.0486, 0.0456, 0.8675], ["Hf", 0.54, 0.9606, 0.8817], ["O", 0.1579, 0.5907, 0.7714], ["O", 0.4361, 0.6378, 0.8932], ["Hf", 0.3774, 0.693, 0.7758], ["O", 0.0238, 0.8791, 0.8553], ["O", 0.398, 0.8554, 0.9161], ["O", 0.3515, 0.7929, 0.8594], ["Ga", 0.0263, 0.5009, 0.8338], ["Ga", 0.8199, 0.3109, 0.7299], ["N", 0.0002, 0.7342, 0.791], ["O", 0.7157, 0.6339, 0.8505], ["O", 0.6194, 0.3086, 0.6471], ["Hf", 0.2001, 0.8445, 0.8642], ["O", 0.5945, 0.0847, 0.8445], ["O", 0.4703, 0.0505, 0.9635], ["O", 0.3656, 0.1842, 0.9232], ["O", 0.8434, 0.4773, 0.9103], ["O", 0.2941, 0.1407, 0.6468], ["N", 0.5265, 0.8584, 0.7533], ["Hf", 0.9347, 0.0421, 0.7956], ["O", 0.1109, 0.0311, 0.7851], ["O", 0.1734, 0.3019, 0.9657], ["Ga", 0.4907, 0.9997, 0.74], ["Ga", 0.1693, 0.8996, 0.7893], ["Ga", 0.9742, 0.5792, 0.773], ["O", 0.3464, 0.664, 0.6514], ["O", 0.9823, 0.9859, 0.6474], ["O", 0.5251, 0.2968, 0.8635], ["Hf", 0.3419, 0.9985, 0.9294], ["N", 0.3088, 0.5996, 0.955], ["O", 0.8486, 0.1633, 0.9606], ["Hf", 0.4421, 0.147, 0.8365], ["Hf", 0.4836, 0.5019, 0.7301], ["Ga", 0.6268, 0.3181, 0.7651], ["N", 0.6243, 0.1897, 0.7366], ["O", 0.7157, 0.351, 0.9585], ["O", 0.2683, 0.9478, 0.8245], ["Hf", 0.7618, 0.2299, 0.8238], ["Hf", 0.7259, 0.5311, 0.9312], ["Ga", 0.0137, 0.1653, 0.7319], ["N", 0.8132, 0.8337, 0.6944], ["O", 0.4645, 0.9688, 0.6479], ["O", 0.1513, 0.9928, 0.6934], ["O", 0.1301, 0.2728, 0.787], ["O", 0.4279, 0.6788, 0.8154], ["N", 0.8005, 0.7299, 0.9132], ["O", 0.6575, 0.8419, 0.648], ["O", 0.8256, 0.6749, 0.6488], ["Hf", 0.843, 0.0214, 0.6698], ["Hf", 0.6481, 0.6905, 0.8845], ["O", 0.9895, 0.0075, 0.9598], ["O", 0.812, 0.3497, 0.6924], ["Hf", 0.9868, 0.8571, 0.9317], ["O", 0.8301, 0.8584, 0.811], ["O", 0.6809, 0.6681, 0.7447], ["O", 0.9674, 0.7028, 0.7112], ["O", 0.633, 0.1138, 0.9102], ["Hf", 0.6231, 0.3191, 0.6882], ["Hf", 0.0358, 0.1943, 0.9336], ["O", 0.5074, 0.4803, 0.9607], ["Ga", 0.7991, 0.6042, 0.7281], ["Hf", 0.4999, 0.8423, 0.6764], ["Hf", 0.2183, 0.2028, 0.6828], ["Ga", 0.6747, 0.6765, 0.6708], ["O", 0.9406, 0.293, 0.9158], ["O", 0.3269, 0.0069, 0.7628], ["O", 0.0338, 0.6566, 0.847], ["O", 0.3667, 0.4351, 0.855], ["Hf", 0.2235, 0.2907, 0.8284], ["Hf", 0.3205, 0.9991, 0.6732], ["O", 0.8755, 0.0078, 0.7504], ["O", 0.9794, 0.308, 0.7428], ["O", 0.6605, 0.8762, 0.8771], ["O", 0.8738, 0.6755, 0.9618], ["Ga", 0.9715, 0.4439, 0.8933], ["O", 0.3435, 0.4085, 0.6964], ["O", 0.1619, 0.5707, 0.8903], ["O", 0.0135, 0.162, 0.6923], ["O", 0.2395, 0.1665, 0.8613], ["O", 0.561, 0.4889, 0.9053], ["O", 0.1531, 0.8344, 0.6505], ["O", 0.1653, 0.4571, 0.8317], ["O", 0.5245, 0.6902, 0.6986], ["Ga", 0.335, 0.4477, 0.9455], ["O", 0.8208, 0.1513, 0.6455], ["O", 0.6162, 0.2585, 0.8042], ["O", 0.8926, 0.3591, 0.8568], ["O", 0.4114, 0.1856, 0.695], ["O", 0.5235, 0.5395, 0.6476], ["Ga", 0.0772, 0.3969, 0.7764], ["O", 0.1935, 0.1992, 0.7313], ["Hf", 0.3367, 0.6053, 0.8535], ["Hf", 0.2989, 0.1791, 0.7645], ["Ga", 0.3547, 0.5071, 0.6632], ["O", 0.2319, 0.3344, 0.9139], ["O", 0.0071, 0.0379, 0.9059], ["Ga", 0.7603, 0.2343, 0.9352], ["O", 0.377, 0.0236, 0.8774], ["O", 0.9367, 0.4154, 0.7992], ["O", 0.3666, 0.5334, 0.7575], ["O", 0.2069, 0.3396, 0.6487], ["O", 0.1737, 0.8947, 0.9599], ["O", 0.3511, 0.2354, 0.808], ["O", 0.6506, 0.512, 0.6991], ["Ga", 0.3125, 0.6646, 0.9176], ["Hf", 0.3934, 0.312, 0.8901], ["N", 0.8128, 0.467, 0.7515], ["Hf", 0.981, 0.8183, 0.6779], ["Hf", 0.8895, 0.7349, 0.8285], ["O", 0.6772, 0.979, 0.6985], ["O", 0.0165, 0.1355, 0.8374], ["N", 0.4848, 0.3515, 0.7535]]}, "structure_after_r2scan": {"lattice_angstrom": [[9.567, 5.524, 0.0], [-9.567, 5.524, 0.0], [0.0, 0.0, 46.115]], "sites_fractional": [["Ga", 0.9976, 0.4992, 0.6026], ["Ga", 0.1639, 0.836, 0.6103], ["Ga", 0.9977, 0.9989, 0.6077], ["Ga", 0.1699, 0.3323, 0.6096], ["Ga", 0.3347, 0.668, 0.61], ["Ga", 0.3285, 0.1671, 0.6082], ["Ga", 0.5042, 0.5047, 0.608], ["Ga", 0.6649, 0.8357, 0.6076], ["Ga", 0.4965, 0.9995, 0.6084], ["Ga", 0.6577, 0.327, 0.6099], ["Ga", 0.8316, 0.6692, 0.6091], ["Ga", 0.8287, 0.165, 0.6072], ["N", 0.1667, 0.6682, 0.5961], ["N", 0.3301, 0.9997, 0.5946], ["N", 0.1623, 0.1665, 0.5938], ["N", 0.3335, 0.5024, 0.595], ["N", 0.4963, 0.8328, 0.5943], ["N", 0.4961, 0.3348, 0.5945], ["N", 0.6682, 0.6703, 0.5938], ["N", 0.8316, 0.9994, 0.5933], ["N", 0.6619, 0.1656, 0.5941], ["N", 0.8284, 0.4974, 0.5958], ["N", 0.9991, 0.8318, 0.5943], ["N", 0.0022, 0.3342, 0.5951], ["Ga", 0.1689, 0.6691, 0.5523], ["Ga", 0.333, 0.0001, 0.5526], ["Ga", 0.1661, 0.1665, 0.5521], ["Ga", 0.3336, 0.5004, 0.5527], ["Ga", 0.4998, 0.8335, 0.5523], ["Ga", 0.499, 0.3334, 0.5525], ["Ga", 0.6669, 0.6675, 0.5521], ["Ga", 0.8332, 0.9993, 0.5519], ["Ga", 0.6653, 0.1663, 0.5523], ["Ga", 0.8306, 0.4996, 0.5522], ["Ga", 0.0001, 0.8334, 0.5525], ["Ga", 0.0009, 0.3319, 0.5519], ["N", 0.0, 0.5, 0.5382], ["N", 0.1667, 0.8333, 0.5382], ["N", 0.0, 0.0, 0.5382], ["N", 0.1667, 0.3333, 0.5382], ["N", 0.3333, 0.6667, 0.5382], ["N", 0.3333, 0.1667, 0.5382], ["N", 0.5, 0.5, 0.5382], ["N", 0.6667, 0.8333, 0.5382], ["N", 0.5, 0.0, 0.5382], ["N", 0.6667, 0.3333, 0.5382], ["N", 0.8333, 0.6667, 0.5382], ["N", 0.8333, 0.1667, 0.5382], ["Ga", 0.0, 0.5, 0.4958], ["Ga", 0.1667, 0.8333, 0.4958], ["Ga", 0.0, 0.0, 0.4958], ["Ga", 0.1667, 0.3333, 0.4958], ["Ga", 0.3333, 0.6667, 0.4958], ["Ga", 0.3333, 0.1667, 0.4958], ["Ga", 0.5, 0.5, 0.4958], ["Ga", 0.6667, 0.8333, 0.4958], ["Ga", 0.5, 0.0, 0.4958], ["Ga", 0.6667, 0.3333, 0.4958], ["Ga", 0.8333, 0.6667, 0.4958], ["Ga", 0.8333, 0.1667, 0.4958], ["N", 0.1667, 0.6667, 0.4819], ["N", 0.3333, 1.0, 0.4819], ["N", 0.1667, 0.1667, 0.4819], ["N", 0.3333, 0.5, 0.4819], ["N", 0.5, 0.8333, 0.4819], ["N", 0.5, 0.3333, 0.4819], ["N", 0.6667, 0.6667, 0.4819], ["N", 0.8333, 1.0, 0.4819], ["N", 0.6667, 0.1667, 0.4819], ["N", 0.8333, 0.5, 0.4819], ["N", 0.0, 0.8333, 0.4819], ["N", 1.0, 0.3333, 0.4819], ["Ga", 0.1667, 0.6667, 0.4395], ["Ga", 0.3333, 1.0, 0.4395], ["Ga", 0.1667, 0.1667, 0.4395], ["Ga", 0.3333, 0.5, 0.4395], ["Ga", 0.5, 0.8333, 0.4395], ["Ga", 0.5, 0.3333, 0.4395], ["Ga", 0.6667, 0.6667, 0.4395], ["Ga", 0.8333, 1.0, 0.4395], ["Ga", 0.6667, 0.1667, 0.4395], ["Ga", 0.8333, 0.5, 0.4395], ["Ga", 0.0, 0.8333, 0.4395], ["Ga", 1.0, 0.3333, 0.4395], ["N", 0.0, 0.5, 0.4256], ["N", 0.1667, 0.8333, 0.4256], ["N", 0.0, 0.0, 0.4256], ["N", 0.1667, 0.3333, 0.4256], ["N", 0.3333, 0.6667, 0.4256], ["N", 0.3333, 0.1667, 0.4256], ["N", 0.5, 0.5, 0.4256], ["N", 0.6667, 0.8333, 0.4256], ["N", 0.5, 0.0, 0.4256], ["N", 0.6667, 0.3333, 0.4256], ["N", 0.8333, 0.6667, 0.4256], ["N", 0.8333, 0.1667, 0.4256], ["Ga", 0.0, 0.5, 0.3832], ["Ga", 0.1667, 0.8333, 0.3832], ["Ga", 0.0, 0.0, 0.3832], ["Ga", 0.1667, 0.3333, 0.3832], ["Ga", 0.3333, 0.6667, 0.3832], ["Ga", 0.3333, 0.1667, 0.3832], ["Ga", 0.5, 0.5, 0.3832], ["Ga", 0.6667, 0.8333, 0.3832], ["Ga", 0.5, 0.0, 0.3832], ["Ga", 0.6667, 0.3333, 0.3832], ["Ga", 0.8333, 0.6667, 0.3832], ["Ga", 0.8333, 0.1667, 0.3832], ["N", 0.1667, 0.6667, 0.3693], ["N", 0.3333, 1.0, 0.3693], ["N", 0.1667, 0.1667, 0.3693], ["N", 0.3333, 0.5, 0.3693], ["N", 0.5, 0.8333, 0.3693], ["N", 0.5, 0.3333, 0.3693], ["N", 0.6667, 0.6667, 0.3693], ["N", 0.8333, 1.0, 0.3693], ["N", 0.6667, 0.1667, 0.3693], ["N", 0.8333, 0.5, 0.3693], ["N", 0.0, 0.8333, 0.3693], ["N", 1.0, 0.3333, 0.3693], ["H", 0.3333, 1.0, 0.3472], ["H", 0.1667, 0.1667, 0.3472], ["H", 0.3333, 0.5, 0.3472], ["H", 0.5, 0.8333, 0.3472], ["H", 0.6667, 0.6667, 0.3472], ["H", 0.6667, 0.1667, 0.3472], ["H", 0.8333, 0.5, 0.3472], ["H", 0.0, 0.8333, 0.3472], ["H", 1.0, 0.3333, 0.3472], ["Ga", 0.002, 0.4997, 0.0057], ["Ga", 0.167, 0.8415, 0.9982], ["Ga", 0.0054, 0.0033, 0.9991], ["Ga", 0.1732, 0.3299, 0.0032], ["Ga", 0.3303, 0.6577, 0.9937], ["Ga", 0.3476, 0.1546, 0.999], ["Ga", 0.5026, 0.4966, 0.9996], ["Ga", 0.6679, 0.8342, 0.0057], ["Ga", 0.4953, 0.0089, 0.9995], ["Ga", 0.6691, 0.3306, 0.9978], ["Ga", 0.8423, 0.6702, 0.0007], ["Ga", 0.8354, 0.1677, 0.9986], ["N", 0.1698, 0.6705, 0.0114], ["N", 0.3291, 0.9895, 0.0174], ["N", 0.1767, 0.1614, 0.0139], ["N", 0.3388, 0.5023, 0.0142], ["N", 0.4975, 0.8347, 0.0102], ["N", 0.5042, 0.3306, 0.0134], ["N", 0.6702, 0.667, 0.0136], ["N", 0.836, 0.0021, 0.0138], ["N", 0.6701, 0.1664, 0.0135], ["N", 0.8346, 0.4993, 0.0146], ["N", 0.002, 0.8374, 0.0146], ["N", 0.0035, 0.3326, 0.0145], ["Ga", 0.1693, 0.67, 0.0553], ["Ga", 0.3321, 0.9991, 0.0576], ["Ga", 0.1688, 0.1646, 0.0559], ["Ga", 0.3347, 0.5014, 0.0559], ["Ga", 0.4971, 0.8337, 0.0553], ["Ga", 0.5, 0.332, 0.0556], ["Ga", 0.667, 0.6652, 0.0566], ["Ga", 0.8354, 0.0019, 0.0565], ["Ga", 0.6671, 0.167, 0.0556], ["Ga", 0.832, 0.4994, 0.0568], ["Ga", 0.0012, 0.8346, 0.0561], ["Ga", 0.0001, 0.3322, 0.057], ["N", 0.0, 0.5, 0.0702], ["N", 0.1667, 0.8333, 0.0702], ["N", 0.0, 0.0, 0.0702], ["N", 0.1667, 0.3333, 0.0702], ["N", 0.3333, 0.6667, 0.0702], ["N", 0.3333, 0.1667, 0.0702], ["N", 0.5, 0.5, 0.0702], ["N", 0.6667, 0.8333, 0.0702], ["N", 0.5, 0.0, 0.0702], ["N", 0.6667, 0.3333, 0.0702], ["N", 0.8333, 0.6667, 0.0702], ["N", 0.8333, 0.1667, 0.0702], ["Ga", 0.0, 0.5, 0.1126], ["Ga", 0.1667, 0.8333, 0.1126], ["Ga", 0.0, 0.0, 0.1126], ["Ga", 0.1667, 0.3333, 0.1126], ["Ga", 0.3333, 0.6667, 0.1126], ["Ga", 0.3333, 0.1667, 0.1126], ["Ga", 0.5, 0.5, 0.1126], ["Ga", 0.6667, 0.8333, 0.1126], ["Ga", 0.5, 0.0, 0.1126], ["Ga", 0.6667, 0.3333, 0.1126], ["Ga", 0.8333, 0.6667, 0.1126], ["Ga", 0.8333, 0.1667, 0.1126], ["N", 0.1667, 0.6667, 0.1265], ["N", 0.3333, 1.0, 0.1265], ["N", 0.1667, 0.1667, 0.1265], ["N", 0.3333, 0.5, 0.1265], ["N", 0.5, 0.8333, 0.1265], ["N", 0.5, 0.3333, 0.1265], ["N", 0.6667, 0.6667, 0.1265], ["N", 0.8333, 1.0, 0.1265], ["N", 0.6667, 0.1667, 0.1265], ["N", 0.8333, 0.5, 0.1265], ["N", 0.0, 0.8333, 0.1265], ["N", 1.0, 0.3333, 0.1265], ["Ga", 0.1667, 0.6667, 0.169], ["Ga", 0.3333, 1.0, 0.169], ["Ga", 0.1667, 0.1667, 0.169], ["Ga", 0.3333, 0.5, 0.169], ["Ga", 0.5, 0.8333, 0.169], ["Ga", 0.5, 0.3333, 0.169], ["Ga", 0.6667, 0.6667, 0.169], ["Ga", 0.8333, 1.0, 0.169], ["Ga", 0.6667, 0.1667, 0.169], ["Ga", 0.8333, 0.5, 0.169], ["Ga", 0.0, 0.8333, 0.169], ["Ga", 1.0, 0.3333, 0.169], ["N", 0.0, 0.5, 0.1828], ["N", 0.1667, 0.8333, 0.1828], ["N", 0.0, 0.0, 0.1828], ["N", 0.1667, 0.3333, 0.1828], ["N", 0.3333, 0.6667, 0.1828], ["N", 0.3333, 0.1667, 0.1828], ["N", 0.5, 0.5, 0.1828], ["N", 0.6667, 0.8333, 0.1828], ["N", 0.5, 0.0, 0.1828], ["N", 0.6667, 0.3333, 0.1828], ["N", 0.8333, 0.6667, 0.1828], ["N", 0.8333, 0.1667, 0.1828], ["Ga", 0.0, 0.5, 0.2253], ["Ga", 0.1667, 0.8333, 0.2253], ["Ga", 0.0, 0.0, 0.2253], ["Ga", 0.1667, 0.3333, 0.2253], ["Ga", 0.3333, 0.6667, 0.2253], ["Ga", 0.3333, 0.1667, 0.2253], ["Ga", 0.5, 0.5, 0.2253], ["Ga", 0.6667, 0.8333, 0.2253], ["Ga", 0.5, 0.0, 0.2253], ["Ga", 0.6667, 0.3333, 0.2253], ["Ga", 0.8333, 0.6667, 0.2253], ["Ga", 0.8333, 0.1667, 0.2253], ["N", 0.1667, 0.6667, 0.2392], ["N", 0.3333, 1.0, 0.2392], ["N", 0.1667, 0.1667, 0.2392], ["N", 0.3333, 0.5, 0.2392], ["N", 0.5, 0.8333, 0.2392], ["N", 0.5, 0.3333, 0.2392], ["N", 0.6667, 0.6667, 0.2392], ["N", 0.8333, 1.0, 0.2392], ["N", 0.6667, 0.1667, 0.2392], ["N", 0.8333, 0.5, 0.2392], ["N", 0.0, 0.8333, 0.2392], ["N", 1.0, 0.3333, 0.2392], ["H", 0.3333, 1.0, 0.2613], ["H", 0.1667, 0.1667, 0.2613], ["H", 0.3333, 0.5, 0.2613], ["H", 0.5, 0.8333, 0.2613], ["H", 0.6667, 0.6667, 0.2613], ["H", 0.6667, 0.1667, 0.2613], ["H", 0.8333, 0.5, 0.2613], ["H", 0.0, 0.8333, 0.2613], ["H", 1.0, 0.3333, 0.2613], ["O", 0.8129, 0.1335, 0.8], ["O", 0.1494, 0.8828, 0.907], ["O", 0.3973, 0.9138, 0.7029], ["Hf", 0.7017, 0.859, 0.7315], ["Ga", 0.0587, 0.0592, 0.8678], ["Hf", 0.5445, 0.9753, 0.8839], ["O", 0.1583, 0.5991, 0.7699], ["O", 0.4388, 0.6485, 0.8946], ["Hf", 0.3766, 0.7002, 0.7761], ["O", 0.0312, 0.8919, 0.8556], ["O", 0.4032, 0.8705, 0.9198], ["O", 0.3627, 0.8091, 0.8626], ["Ga", 0.0281, 0.5123, 0.8331], ["Ga", 0.8231, 0.319, 0.7294], ["N", 0.001, 0.7407, 0.7916], ["O", 0.7177, 0.6513, 0.851], ["O", 0.6141, 0.3016, 0.6476], ["Hf", 0.2049, 0.8546, 0.8653], ["O", 0.5993, 0.0984, 0.847], ["O", 0.45, 0.0991, 0.9696], ["O", 0.3648, 0.2024, 0.9229], ["O", 0.8363, 0.4601, 0.9128], ["O", 0.2918, 0.1388, 0.6467], ["N", 0.5283, 0.8601, 0.7527], ["Hf", 0.9389, 0.0534, 0.7963], ["O", 0.1141, 0.039, 0.7857], ["O", 0.1792, 0.3079, 0.9647], ["Ga", 0.4943, 0.0041, 0.74], ["Ga", 0.1707, 0.9065, 0.7905], ["Ga", 0.9747, 0.5877, 0.7726], ["O", 0.346, 0.6649, 0.6511], ["O", 0.9802, 0.986, 0.6471], ["O", 0.5304, 0.3119, 0.8633], ["Hf", 0.3493, 0.021, 0.9286], ["N", 0.3061, 0.6048, 0.955], ["O", 0.8567, 0.189, 0.9596], ["Hf", 0.4435, 0.1592, 0.8371], ["Hf", 0.4832, 0.5067, 0.7308], ["Ga", 0.6278, 0.3213, 0.7647], ["N", 0.6265, 0.1944, 0.7354], ["O", 0.7151, 0.3656, 0.9597], ["O", 0.274, 0.9556, 0.8255], ["Hf", 0.7617, 0.2381, 0.8243], ["Hf", 0.7258, 0.5386, 0.9323], ["Ga", 0.0172, 0.1722, 0.7322], ["N", 0.8117, 0.8344, 0.6943], ["O", 0.4615, 0.967, 0.6478], ["O", 0.1497, 0.9929, 0.6931], ["O", 0.1295, 0.2824, 0.7875], ["O", 0.4241, 0.693, 0.8162], ["N", 0.8102, 0.7357, 0.9128], ["O", 0.6567, 0.846, 0.6477], ["O", 0.8247, 0.6759, 0.6486], ["Hf", 0.8436, 0.0231, 0.6701], ["Hf", 0.6547, 0.7064, 0.8856], ["O", 0.9852, 0.0152, 0.9598], ["O", 0.8138, 0.359, 0.6919], ["Hf", 0.9922, 0.8691, 0.9323], ["O", 0.8367, 0.8697, 0.8114], ["O", 0.6809, 0.6718, 0.7444], ["O", 0.9666, 0.7013, 0.7108], ["O", 0.6126, 0.1242, 0.9154], ["Hf", 0.6218, 0.3209, 0.6889], ["Hf", 0.037, 0.2036, 0.9329], ["O", 0.5128, 0.4937, 0.9601], ["Ga", 0.7982, 0.6067, 0.7278], ["Hf", 0.5006, 0.8431, 0.6767], ["Hf", 0.2198, 0.2045, 0.6829], ["Ga", 0.6735, 0.6762, 0.6715], ["O", 0.9401, 0.2913, 0.912], ["O", 0.3303, 0.0108, 0.7633], ["O", 0.0402, 0.6688, 0.8475], ["O", 0.372, 0.45, 0.8545], ["Hf", 0.2284, 0.3039, 0.828], ["Hf", 0.3192, 0.9987, 0.6738], ["O", 0.8782, 0.0158, 0.751], ["O", 0.9828, 0.3156, 0.7421], ["O", 0.6692, 0.8956, 0.881], ["O", 0.8742, 0.6842, 0.962], ["Ga", 0.9762, 0.4521, 0.8926], ["O", 0.3421, 0.4092, 0.6972], ["O", 0.1639, 0.5876, 0.8908], ["O", 0.0146, 0.163, 0.6925], ["O", 0.249, 0.18, 0.8607], ["O", 0.5685, 0.5037, 0.9053], ["O", 0.1512, 0.8341, 0.6502], ["O", 0.1676, 0.4691, 0.8324], ["O", 0.5194, 0.6864, 0.6975], ["Ga", 0.3371, 0.4572, 0.9447], ["O", 0.8233, 0.1534, 0.6455], ["O", 0.6151, 0.2619, 0.8041], ["O", 0.8931, 0.3735, 0.8564], ["O", 0.4088, 0.1856, 0.6948], ["O", 0.5224, 0.5418, 0.6476], ["Ga", 0.0771, 0.4056, 0.776], ["O", 0.1945, 0.2004, 0.7318], ["Hf", 0.338, 0.617, 0.8546], ["Hf", 0.3026, 0.182, 0.7645], ["Ga", 0.3566, 0.5116, 0.6647], ["O", 0.2331, 0.3495, 0.9125], ["O", 0.0149, 0.0482, 0.906], ["Ga", 0.7682, 0.2642, 0.9331], ["O", 0.3792, 0.0365, 0.8792], ["O", 0.9383, 0.4241, 0.7989], ["O", 0.3693, 0.5403, 0.7588], ["O", 0.2111, 0.3427, 0.6488], ["O", 0.1754, 0.9056, 0.9609], ["O", 0.3541, 0.2461, 0.8078], ["O", 0.6491, 0.5145, 0.6988], ["Ga", 0.3159, 0.6791, 0.9184], ["Hf", 0.3991, 0.331, 0.8894], ["N", 0.8132, 0.4713, 0.7513], ["Hf", 0.9805, 0.8182, 0.678], ["Hf", 0.8937, 0.7463, 0.8295], ["O", 0.6782, 0.9796, 0.6987], ["O", 0.0241, 0.147, 0.8376], ["N", 0.4864, 0.3542, 0.7526]]}, "definitions": "The barrier for holes is the channel's valence edge less the insulator's, and that for electrons is the insulator's conduction edge less the channel's. By our own rule, the glass's valence edge passes over one filled level for every 20 anions, which in oxides usually puts it 0.2 to 0.7 eV under the highest, and with nitrogen can put it further. Its conduction edge passes over up to as many empty levels that are spread over fewer than ten atoms.", "run_times": ["r²SCAN and HSE06 on the channel's crystal (4 atoms): 11 s on 16 vCPUs (Intel Xeon).", "melt, quench and vibrations of the glass with PET-MAD, 6 runs (109 atoms): 2,004 to 2,450 s each on 4 vCPUs (AMD EPYC).", "r²SCAN relaxation of the glass in the DFT code, 6 runs (109 atoms): 331 to 1,352 s each on 16 vCPUs (Intel Xeon).", "levels of the glass in the DFT code, once with HSE06 and twice with dielectric-dependent PBE0, 6 runs (109 atoms): 667 to 1,414 s each on 16 vCPUs (Intel Xeon).", "melt and quench of the insulator on the channel with PET-MAD, 10 runs (285 atoms): 552 to 1,284 s each on 16 vCPUs (AMD EPYC, Intel Xeon).", "r²SCAN relaxation of the stack in the DFT code, 10 runs (375 atoms): 332 to 1,032 s each on 16 vCPUs (AMD EPYC, Intel Xeon)."]}